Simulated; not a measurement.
{"formula": "ZnSb", "space_group": "Pbca", "property": "the elastic constants, and the bulk, shear and Young's moduli", "method": {"name": "small strains, starting from the crystal as relaxed in PBE+D3", "program": "our DFT code", "run_in": "PBE+D3", "as_run": ["Our DFT code strained the relaxed crystal, in PBE+D3."], "in_general": "The cell is strained slightly along each independent direction, its atoms are relaxed, and the elastic constants are read from the stresses, in the ground state's own method and magnetic order. The moduli are Hill's means for a dense polycrystal at 0 K. They say how a perfect crystal gives at first, and nothing of when it yields or breaks. Our DFT code, VASP or ABINIT gives the forces and stresses, and our own scripts fit the constants to them. Outside our DFT code they also relax the atoms, and they correct VASP's stress for its cutoff."}, "notes": ["Our DFT code strained the relaxed crystal, in PBE+D3."], "structure": {"cell": {"a": 6.173, "b": 7.686, "c": 8.062}, "sites": [["Zn", "8c", 0.0429, 0.1068, 0.1277], ["Sb", "8c", 0.1433, 0.5846, 0.89]], "relaxed_in": "PBE+D3", "starting_structure": "a measured one from the Crystallography Open Database"}, "values": {"bulk_modulus_in_GPa": 56, "shear_modulus_in_GPa": 31, "Young's_modulus_in_GPa": 78}, "notes_on_the_results": {"notes": ["Elastic constants in GPa (atoms relaxed under strains of about 1%, x along a and y in the plane of a and b): C₁₁ = 94.2, C₁₂ = 34.6, C₁₃ = 35.2, C₂₂ = 105, C₂₃ = 33.1, C₃₃ = 97.0, C₄₄ = 18.5, C₅₅ = 42.2, C₆₆ = 33.3.", "A polycrystal, by Hill's mean: bulk modulus 55.8 GPa, shear modulus 30.6 GPa, Young's modulus 77.5 GPa, Poisson's ratio 0.27."]}, "run_times": {"this_calculation": ["Our DFT code, PBE+D3 relaxation in a fixed cell for the elastic constants, 6 runs (16 atoms, 891 k-points): from 2.2 min to 2.9 min (both of those: 5 steps) on 16 vCPUs (AMD EPYC), summing to 15 min."]}}